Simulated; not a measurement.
{"formula": "Sc4IrCu2Ga", "space_group": "R-3m", "property": "plasma frequency and Fermi velocity", "method": {"name": "r²SCAN", "program": "The DFT code and BoltzTraP2 26.3.1", "known_error": "In our tests on 28 metals, its plasma frequencies missed the measured ones by 13% in the median and were mostly too high, most of all in the magnets Fe and FeSn, at 1.7 and 2.6 times the measured."}, "notes": ["BoltzTraP2 interpolated the bands from 396 irreducible k-points. The sums over the Fermi surface are at 300 K, without spin–orbit coupling. The plasma frequency is Drude's, unscreened. All electrons are taken to have one mean free path λ, which isn't calculated. Correlations that make electrons heavier are left out."], "structure": {"cell": {"a": 4.603, "c": 22.639}, "sites": [["Sc", "6c", 0, 0, 0.121], ["Sc", "6c", 0, 0, 0.3717], ["Ir", "3a", 0, 0, 0], ["Cu", "6c", 0, 0, 0.2468], ["Ga", "3b", 0, 0, 0.5]], "relaxed_in": "r²SCAN", "starting_structure": "a calculated one from the Alexandria database"}, "values": {"plasma_frequency_eV": 3.87, "rms_fermi_velocity_1e5_m_per_s": 4.29, "resistivity_times_mean_free_path_1e-16_ohm_m2": 14.7, "lowest_plasma_frequency_eV": 3.73, "highest_plasma_frequency_eV": 3.93, "resistivity_times_mean_free_path_along_best_axis_1e-16_ohm_m2": 14.2, "resistivity_times_mean_free_path_along_worst_axis_1e-16_ohm_m2": 15.8}, "ground_state": {"method": "r²SCAN", "program": "dft", "energy_above_hull_meV_per_atom": 0, "magnetic_order": "none"}, "notes_on_the_results": {"notes": ["The plasma frequency is 3.93 eV in the ab plane and 3.73 along c, with a root mean square of 3.87. On their own k-mesh, these sums have 0.54 states per eV and atom at the Fermi level.", "The resistivity times λ is 14.2 × 10⁻¹⁶ Ω m² in the ab plane and 15.8 along c, with a harmonic mean of 14.7."]}, "run_times": {"this_property": ["r²SCAN single point with band energies, 2 runs (8 atoms, 392 k-points): 14 s (bands at 58 k-points) and 27 s (bands at 144 k-points) on 4 vCPUs (AMD EPYC).", "r²SCAN single point with band energies, 3 runs (8 atoms, 392 k-points): from 12 s to 15 s (both of those: bands at 320 k-points) on 16 vCPUs (AMD EPYC), summing to 41 s.", "BoltzTraP2, band interpolation and Boltzmann transport, 3 runs (8 atoms, 4 bands): from 3 s (144 irreducible k-points) to 4 s (396 irreducible k-points) on 4 vCPUs (Intel Xeon), summing to 11 s.", "Together these used 14 vCPU-minutes."]}}